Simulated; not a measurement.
{"formula": "YNiP", "space_group": "P-6m2", "property": "band gap", "method": {"name": "HSE06, without phonons or spin–orbit coupling", "program": "dft", "known_error": "In our tests HSE06 closed several narrow gaps, of up to 0.3 eV, and an optical one of 0.75 eV. A zero can also be false where the real crystal has a lower symmetry."}, "values": {"band_gap_eV": 0.0}, "structure": {"cell": {"a": 3.868, "c": 11.698}, "sites": [["Y", "1a", 0, 0, 0], ["Y", "2g", 0, 0, 0.3328], ["Ni", "1d", "1/3", "2/3", 0.5], ["Ni", "2i", "2/3", "1/3", 0.162], ["P", "1f", "2/3", "1/3", 0.5], ["P", "2h", "1/3", "2/3", 0.1692]], "relaxed_in": "r²SCAN", "starting_structure": "a calculated one from the Alexandria database"}, "ground_state": {"method": "r²SCAN", "program": "dft", "energy_above_hull_meV_per_atom": 0, "band_gap_eV": 0.0, "magnetic_order": "none"}, "run_times": {"this_property": ["HSE06 single point with band energies (9 atoms, 147 k-points, bands at 5 k-points): 60 s on 16 vCPUs (Intel Xeon)."]}}